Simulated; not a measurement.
{"material": "Pnma Co₂Si(101) on F-43m BAs(110)", "family": "metals on semiconductors and insulators", "design": {"substrate": "BAs", "film": "Co2Si", "fit": 1}, "method": "One abrupt interface between two stoichiometric slabs in vacuum, at 0 K, with the film strained to the substrate. Indices are on the axes of each space group's standard setting. Each crystal was relaxed beforehand in r²SCAN+rVV10 in VASP. The learned potential PET-MAD ranked its faces and endings, and with D3 chose the arrangement, and but for magnetic metals and some other magnets set the film's thinning and inner displacements and each slab's far face, which DFT holds as they are. r²SCAN+rVV10 in our DFT code (PAW, 480 eV, dipole correction) relaxed up to 6 Å on each side of the interface, and the same atoms of each slab alone, for up to three pairs of endings. The values are those of the pair with the highest work of separation less the cost of its two cuts, which is the potential's less what the bare slabs gain in DFT. Band edges are those of the unstrained bulk crystals in HSE06, plus any spin–orbit shift from r²SCAN in VASP, lined up by the atoms' potentials in each slab's middle, and followed to the interface along any field there.", "check_against_measurements": {"summary": "The barriers were compared with published measurements on 249 pairs, whatever face was measured and with a pair's two barriers related by its measured gap, and were 0.45 eV off for electrons and 0.53 for holes (root mean square), with the largest misses on wide gaps. Their differences between two substrates under one metal beat predicting none, though for electrons only narrowly without the gaps of over 5 eV, but those between two metals on one substrate didn't: they were 0.44 eV off against 0.38, though 70% of those measured at 0.2 eV or more had the right sign. The works were compared with those of 62 pairs, mostly from liquid drops on ceramics or glass and then raised by 28% (the median by which the solid metals' calculated surface energies exceed their liquids' measured surface tensions), and were 0.76 J/m² too high on average, most of all on nitrides, SiC and diamond, and their differences were worse than predicting none (1.04 against 0.54 J/m²). The dipole is unchecked. Where two metals' barriers were calculated to differ by 0.65 eV or more, the measured difference was typically a third of that, so a ranking of metals is the calculation's, and may not hold in real contacts. The 25 electron barriers that were calculated at 0.6 eV or less, with 1.5 eV or more for holes, were 0.5 eV too low on average. About a fifth of the library was added after this comparison: most of its magnets, ordered alloys and semimetals, every crystal of over 24 atoms, and those with Pr, Nd or a noble gas. Eleven electron barriers with those metals, seven of them Cr's, were then 0.77 eV off, or 0.43 without Cr on BN, which was 2.2 eV too low. Three more were stopped unfinished.", "properties": {"electron barrier": {"bar": "missed, with an error in a change of substrate of 0.63 eV, against a bar of 0.40 and 1.31 for predicting no change", "least_change_taken_as_resolved": "0.65 eV"}, "hole barrier": {"bar": "missed, with an error in a change of substrate of 0.80 eV, against a bar of 0.40 and 1.71 for predicting no change", "least_change_taken_as_resolved": "0.8 eV"}}, "failed": {"a barrier's change between two metals on one substrate": "an error of 0.44 eV, against a bar of 0.40 and 0.38 for predicting no change", "work of separation": "an error in a change of 1.04 J/m², against a bar of 0.45 and 0.54 for predicting no change"}}, "known_limit": "Against measurements of liquid metals on crystals with a gap, this method's works of separation did worse than predicting no change. They are those of ideal, clean faces, and can be many times the measured ones, above all on diamond, SiC and nitrides. Our DFT code often warns that a k-mesh, which is shifted off Γ, lacks the crystal's symmetry. For 107 bulk crystals with that warning, the HSE06 gaps were within 0.1 eV of VASP's. Its effect on the slabs is untested.", "warnings": ["Co₂Si is taken to have no magnetic order, and so has no spin here, whether or not r²SCAN would give it a moment.", "Nothing tests how far the two crystals would react in time, or whether this interface could be grown. Other faces, endings or oxygen contents can give very different values."], "caution": "Some of these results are doubtful; see the notes after them.", "substrate": {"formula": "BAs", "space_group": "F-43m", "lattice_lengths_A": [4.78, 4.78, 4.78], "face": "(110)", "cells_in_the_ending": 1, "outer_planes_before_relaxing": "BAs, BAs at 1.7 Å", "on_the_relaxed_bare_face": "each element's outermost atom lies at a depth of 0.0 Å for As and 0.5 Å for B", "hse06_gap_eV": 1.75, "r2scan_rvv10_gap_without_spin_orbit_coupling_eV": 1.34, "spin_orbit_coupling_included": true, "bare_ionisation_energy_eV": 5.45, "bare_electron_affinity_eV": 3.69}, "film": {"formula": "Co2Si", "space_group": "Pnma", "lattice_lengths_A": [4.798, 3.659, 6.982], "face": "(101)", "cells_in_the_ending": 1, "outer_planes_before_relaxing": "Co, Co₂Si at 0.5 Å, Co at 0.9 Å, Si at 1.2 Å", "on_the_relaxed_bare_face": "each element's outermost atom lies at a depth of 0.0 Å for Co and 0.1 Å for Si", "note": "The lattice lengths are the unstrained crystal's, and the bare levels the strained film's.", "bare_work_function_eV": 4.94}, "fit": "3 cells of Co₂Si(101) on 6 of BAs(110), with [1-1-1] along [001], in 97.0 Å² and 276 atoms; the film is strained by +4.1% and +0.1% in the plane and −1.6% along its normal", "values": {"electron_barrier_eV": 1.22, "hole_barrier_eV": 0.54, "work_of_separation_J_per_m2": 2.79, "shortest_distance_across_A": 1.82, "interface_dipole_eV": 0.03}, "standard_errors": {}, "definitions": {"electron_barrier_eV": "The substrate's conduction edge less the Fermi level.", "hole_barrier_eV": "The Fermi level less the substrate's valence edge.", "work_of_separation_J_per_m2": "The energy to part the interface into two relaxed slabs, with the film still strained.", "shortest_distance_across_A": "The shortest distance between an atom of the substrate and one of the film.", "interface_dipole_eV": "How far joining raises the film's levels against the substrate's, from where a common vacuum level puts them."}, "search": ["the learned potential PET-MAD, with D3's dispersion, relaxed 48 placings of 3 pairs of endings, and has a work of separation of 3.09 J/m² for this one", "BAs ends, before relaxing and in one cell of its face, in BAs, BAs at 1.7 Å", "Co₂Si ends, before relaxing and in one cell of its face, in Co, Co₂Si at 0.5 Å, Co at 0.9 Å, Si at 1.2 Å"], "other_endings": ["in the same DFT with Co₂Si ending in Si, Co at 0.3 Å, Co₂Si at 0.7 Å, Co at 1.2 Å, which ranks 0.12 J/m² behind: electron barrier 1.28 eV, hole barrier 0.48 eV, dipole −0.13 eV and work of separation 2.61 J/m², with a bare work function of 4.84 eV for Co₂Si and Co–B nearest across (its joined cell's furthest atom, of B, moved 0.81 Å; less sure, for states deep in a bare slab's gap)", "in the same DFT with Co₂Si ending in Co₂Si, Co at 0.5 Å, Si at 0.8 Å, Si at 1.6 Å, which ranks 0.51 J/m² behind: electron barrier 1.33 eV, hole barrier 0.42 eV, dipole −0.31 eV and work of separation 2.44 J/m², with a bare work function of 4.72 eV for Co₂Si and Co–B nearest across (its joined cell's furthest atom, of B, moved 0.61 Å; less sure, for states deep in a bare slab's gap)"], "bonding": "shortest distance across 1.82 Å (Co–B, the film's atom first); contacts within 1.17 times their covalent radii and 0.7 Å of both atoms' shortest: Co–B 11.3 per nm² at 1.82–2.37 Å, Si–B 2.1 per nm² at 2.07–2.14 Å, Co–As 12.4 per nm² at 2.23–2.66 Å, Si–As 2.1 per nm² at 2.44–2.50 Å", "structure": {"cell_A": [[0.0, 9.561, 0.0], [-10.141, -4.78, 0.0], [0.0, 0.0, 48.0]], "symbols": "B As B As B As B As B As B As B As B As B As B As B As B As B As B As B As B As B As B As B As B As B As B As B As B As B As B As B As B As B As B As B As B As B As B As B As B As B As B As B As B As B As B As B As B As B As B As B As B As B As B As B As B As B As B As B As B As B As B As B As B As B As B As B As B As B As B As B As B As B As B As B As B As B As B As B As B As B As B As B As B As B As B As B As B As Co Si Co Co Co Si Si Co Co Co Si Co Co Si Co Co Co Si Si Co Co Co Si Co Co Si Co Co Co Si Si Co Co Co Si Co Co Si Co Co Co Si Si Co Co Co Si Co Co Si Co Co Co Si Si Co Co Co Si Co Co Si Co Co Co Si Si Co Co Co Si Co Co Si Co Co Co Si Si Co Co Co Si Co Co Si Co Co Co Si Si Co Co Co Si Co Co Si Co Co Co Si Si Co Co Co Si Co", "substrate_atoms": 168, "positions_from_the_learned_potential_A": [[-5.07, 2.12, 7.57], [-6.76, 1.12, 7.04], [-6.76, 4.78, 8.87], [-5.07, 3.61, 8.88], [-5.07, 2.38, 10.58], [-6.76, 1.19, 10.57], [-6.76, 0.0, 12.26], [-5.07, 3.59, 12.26], [-5.07, 2.39, 13.95], [-6.76, 1.2, 13.95], [-6.76, 0.0, 15.64], [-5.07, 3.59, 15.64], [-5.07, 2.39, 17.33], [-6.76, 1.2, 17.33], [-6.76, 4.78, 19.02], [-5.07, 3.59, 19.02], [-5.07, 2.39, 20.71], [-6.76, 1.2, 20.71], [-6.76, 0.0, 22.4], [-5.07, 3.59, 22.4], [-5.07, 2.39, 24.09], [-6.76, 1.2, 24.09], [-6.76, -0.04, 25.76], [-5.09, 3.63, 25.73], [-5.12, 2.36, 27.28], [-6.75, 1.13, 27.48], [-6.65, -0.07, 29.25], [-4.88, 3.14, 29.12], [-5.07, 6.9, 7.57], [-6.76, 5.9, 7.04], [-6.76, -0.0, 8.87], [-5.07, -1.17, 8.88], [-5.07, 7.16, 10.58], [-6.76, 5.97, 10.57], [-6.76, 4.78, 12.26], [-5.07, -1.2, 12.26], [-5.07, 7.17, 13.95], [-6.76, 5.98, 13.95], [-6.76, 4.78, 15.64], [-5.07, -1.2, 15.64], [-5.07, 7.17, 17.33], [-6.76, 5.98, 17.33], [-6.76, -0.0, 19.02], [-5.07, -1.2, 19.02], [-5.07, 7.17, 20.71], [-6.76, 5.98, 20.71], [-6.76, 4.78, 22.4], [-5.07, -1.2, 22.4], [-5.07, 7.17, 24.09], [-6.76, 5.98, 24.09], [-6.77, 4.79, 25.81], [-5.08, -1.21, 25.79], [-5.04, 7.15, 27.47], [-6.75, 5.96, 27.56], [-6.92, 5.16, 29.53], [-4.98, -1.34, 29.23], [-1.69, 2.12, 7.57], [-3.38, 1.12, 7.04], [-3.38, 4.78, 8.87], [-1.69, 3.61, 8.88], [-1.69, 2.38, 10.58], [-3.38, 1.19, 10.57], [-3.38, 0.0, 12.26], [-1.69, 3.59, 12.26], [-1.69, 2.39, 13.95], [-3.38, 1.2, 13.95], [-3.38, 0.0, 15.64], [-1.69, 3.59, 15.64], [-1.69, 2.39, 17.33], [-3.38, 1.2, 17.33], [-3.38, 4.78, 19.02], [-1.69, 3.59, 19.02], [-1.69, 2.39, 20.71], [-3.38, 1.2, 20.71], [-3.38, 0.0, 22.4], [-1.69, 3.59, 22.4], [-1.69, 2.39, 24.09], [-3.38, 1.2, 24.09], [-3.38, -0.05, 25.76], [-1.67, 3.62, 25.74], [-1.68, 2.39, 27.36], [-3.39, 1.27, 27.33], [-3.51, 1.0, 29.31], [-1.73, 3.57, 29.06], [-1.69, 6.9, 7.57], [-3.38, 5.9, 7.04], [-3.38, -0.0, 8.87], [-1.69, 8.39, 8.88], [-1.69, 7.16, 10.58], [-3.38, 5.97, 10.57], [-3.38, 4.78, 12.26], [-1.69, 8.37, 12.26], [-1.69, 7.17, 13.95], [-3.38, 5.98, 13.95], [-3.38, 4.78, 15.64], [-1.69, 8.37, 15.64], [-1.69, 7.17, 17.33], [-3.38, 5.98, 17.33], [-3.38, -0.0, 19.02], [-1.69, 8.37, 19.02], [-1.69, 7.17, 20.71], [-3.38, 5.98, 20.71], [-3.38, 4.78, 22.4], [-1.69, 8.37, 22.4], [-1.69, 7.17, 24.09], [-3.38, 5.98, 24.09], [-3.37, 4.79, 25.78], [-1.69, 8.35, 25.78], [-1.69, 7.16, 27.47], [-3.4, 5.96, 27.49], [-3.49, 4.71, 29.08], [-1.57, 8.38, 29.18], [-8.45, -2.66, 7.57], [-0.0, 1.12, 7.04], [-0.0, 4.78, 8.87], [-8.45, -1.17, 8.88], [-8.45, -2.4, 10.58], [-10.14, -3.59, 10.57], [0.0, 0.0, 12.26], [-8.45, -1.2, 12.26], [-8.45, -2.39, 13.95], [0.0, 1.2, 13.95], [0.0, 0.0, 15.64], [-8.45, -1.2, 15.64], [-8.45, -2.39, 17.33], [0.0, 1.2, 17.33], [0.0, 4.78, 19.02], [-8.45, -1.2, 19.02], [-8.45, -2.39, 20.71], [0.0, 1.2, 20.71], [0.0, 0.0, 22.4], [-8.45, -1.2, 22.4], [-8.45, -2.39, 24.09], [0.0, 1.2, 24.09], [-0.0, 9.54, 25.77], [-8.45, -1.19, 25.76], [-8.44, -2.43, 27.4], [-0.0, 1.21, 27.44], [-10.04, -4.65, 29.18], [-8.49, -1.21, 29.06], [-8.45, 2.12, 7.57], [-0.0, 5.9, 7.04], [-0.0, 9.56, 8.87], [-8.45, 3.61, 8.88], [-8.45, 2.38, 10.58], [-10.14, 1.19, 10.57], [0.0, 4.78, 12.26], [-8.45, 3.59, 12.26], [-8.45, 2.39, 13.95], [0.0, 5.98, 13.95], [0.0, 4.78, 15.64], [-8.45, 3.59, 15.64], [-8.45, 2.39, 17.33], [0.0, 5.98, 17.33], [0.0, 9.56, 19.02], [-8.45, 3.59, 19.02], [-8.45, 2.39, 20.71], [0.0, 5.98, 20.71], [0.0, 4.78, 22.4], [-8.45, 3.59, 22.4], [-8.45, 2.39, 24.09], [0.0, 5.98, 24.09], [-10.13, 0.02, 25.79], [-8.44, 3.58, 25.75], [-8.41, 2.35, 27.39], [-10.13, 1.21, 27.51], [-0.1, 4.82, 29.21], [-8.44, 3.62, 28.96], [-9.11, 0.12, 40.96], [-9.22, 4.56, 40.76], [-6.99, 4.94, 40.64], [-1.23, 4.42, 40.61], [-8.07, 2.54, 40.43], [-0.22, 6.7, 40.29], [-9.72, -1.28, 39.29], [-8.63, -3.65, 38.97], [-8.76, 0.92, 38.74], [-9.72, 3.44, 38.68], [-7.48, 3.88, 38.54], [-0.98, 4.95, 38.17], [-6.71, 5.7, 37.31], [-0.2, 6.76, 37.01], [-8.1, 2.41, 36.86], [-9.09, 4.94, 36.81], [-9.18, -0.02, 36.54], [-8.15, -2.49, 36.19], [-7.4, 4.14, 35.48], [-9.75, 3.28, 35.14], [-6.46, 6.29, 34.86], [-0.68, 5.64, 34.83], [-8.58, 1.32, 34.69], [-8.82, -4.07, 34.34], [-7.82, 3.13, 33.46], [-8.04, -2.21, 33.15], [-9.17, -0.17, 33.03], [-0.03, 7.13, 32.97], [-6.89, 5.34, 32.69], [-9.23, 4.57, 32.28], [-8.55, 1.49, 31.52], [-0.62, 5.45, 31.2], [-7.52, 3.76, 30.98], [-8.51, -3.28, 30.74], [-9.73, -1.33, 31.14], [-9.94, 3.07, 30.59], [-2.35, 6.49, 40.96], [-2.46, 1.37, 40.76], [-0.23, 1.75, 40.64], [-4.61, 6.02, 40.61], [-1.31, 8.91, 40.43], [-3.6, -1.27, 40.29], [-2.96, 5.1, 39.29], [-1.87, 2.73, 38.97], [-2.0, 7.29, 38.74], [-2.96, 0.25, 38.68], [-0.72, 0.69, 38.54], [-4.36, 6.54, 38.17], [-10.09, -2.27, 37.31], [-3.58, -1.2, 37.01], [-1.34, 8.79, 36.86], [-2.32, 1.76, 36.81], [-2.42, 6.35, 36.54], [-1.39, 3.89, 36.19], [-0.64, 0.97, 35.46], [-2.99, 0.1, 35.13], [-9.85, -1.7, 34.86], [-4.08, 7.22, 34.84], [-1.83, 7.65, 34.68], [-2.09, 2.32, 34.25], [-1.04, -0.12, 33.48], [-1.28, 4.19, 33.2], [-2.47, 6.17, 33.0], [-3.44, -0.89, 32.96], [-0.06, 2.02, 32.74], [-2.52, 1.14, 32.34], [-1.78, 7.78, 31.63], [-4.15, 7.03, 31.21], [-0.8, 0.56, 30.93], [-1.77, 2.99, 31.25], [-2.89, 5.1, 31.01], [-3.24, -0.38, 30.49], [-5.73, -1.48, 40.96], [-5.84, 2.96, 40.76], [-3.61, 3.34, 40.64], [-7.99, -1.95, 40.61], [-4.69, 0.95, 40.43], [-6.98, 0.32, 40.29], [-6.34, -2.87, 39.29], [-5.25, 4.32, 38.97], [-5.38, -0.68, 38.74], [-6.34, 1.84, 38.68], [-4.1, 2.29, 38.54], [-7.74, -1.43, 38.17], [-3.33, 4.11, 37.31], [-6.96, 0.39, 37.01], [-4.72, 0.82, 36.86], [-5.7, 3.35, 36.81], [-5.8, -1.61, 36.54], [-4.77, 5.48, 36.19], [-4.0, 2.56, 35.47], [-6.37, 1.7, 35.14], [-3.08, 4.67, 34.86], [-7.45, -0.74, 34.82], [-5.22, -0.3, 34.66], [-5.46, 3.93, 34.34], [-4.45, 1.54, 33.47], [-4.69, 5.78, 33.16], [-5.85, -1.76, 32.97], [-6.86, 0.81, 32.97], [-3.61, 3.77, 32.69], [-5.82, 2.98, 32.31], [-5.15, 0.06, 31.73], [-7.4, -0.83, 31.14], [-4.1, 1.97, 30.89], [-5.18, 4.68, 30.71], [-6.32, -2.91, 30.95], [-6.55, 1.47, 30.55]], "relaxed_positions_A": [[-5.07, 2.12, 7.57], [-6.76, 1.12, 7.04], [-6.76, 4.78, 8.87], [-5.07, 3.61, 8.88], [-5.07, 2.38, 10.58], [-6.76, 1.19, 10.57], [-6.76, 0.0, 12.26], [-5.07, 3.59, 12.26], [-5.07, 2.39, 13.95], [-6.76, 1.2, 13.95], [-6.76, 0.0, 15.64], [-5.07, 3.59, 15.64], [-5.07, 2.39, 17.33], [-6.76, 1.2, 17.33], [-6.76, 4.78, 19.02], [-5.07, 3.59, 19.02], [-5.07, 2.39, 20.71], [-6.76, 1.2, 20.71], [-6.76, 0.0, 22.4], [-5.07, 3.59, 22.4], [-5.07, 2.39, 24.09], [-6.76, 1.2, 24.09], [-6.76, -0.03, 25.76], [-5.09, 3.63, 25.75], [-5.14, 2.37, 27.33], [-6.76, 1.12, 27.48], [-6.64, -0.03, 29.3], [-4.89, 3.17, 29.17], [-5.07, 6.9, 7.57], [-6.76, 5.9, 7.04], [-6.76, -0.0, 8.87], [-5.07, -1.17, 8.88], [-5.07, 7.16, 10.58], [-6.76, 5.97, 10.57], [-6.76, 4.78, 12.26], [-5.07, -1.2, 12.26], [-5.07, 7.17, 13.95], [-6.76, 5.98, 13.95], [-6.76, 4.78, 15.64], [-5.07, -1.2, 15.64], [-5.07, 7.17, 17.33], [-6.76, 5.98, 17.33], [-6.76, 0.0, 19.02], [-5.07, -1.2, 19.02], [-5.07, 7.17, 20.71], [-6.76, 5.98, 20.71], [-6.76, 4.78, 22.4], [-5.07, -1.2, 22.4], [-5.07, 7.17, 24.09], [-6.76, 5.98, 24.09], [-6.77, 4.8, 25.81], [-5.08, -1.22, 25.78], [-5.04, 7.16, 27.48], [-6.76, 5.97, 27.57], [-6.95, 5.18, 29.59], [-4.97, -1.31, 29.24], [-1.69, 2.12, 7.57], [-3.38, 1.12, 7.04], [-3.38, 4.78, 8.87], [-1.69, 3.61, 8.88], [-1.69, 2.38, 10.58], [-3.38, 1.19, 10.57], [-3.38, 0.0, 12.26], [-1.69, 3.59, 12.26], [-1.69, 2.39, 13.95], [-3.38, 1.2, 13.95], [-3.38, 0.0, 15.64], [-1.69, 3.59, 15.64], [-1.69, 2.39, 17.33], [-3.38, 1.2, 17.33], [-3.38, 4.78, 19.02], [-1.69, 3.59, 19.02], [-1.69, 2.39, 20.71], [-3.38, 1.2, 20.71], [-3.38, 0.0, 22.4], [-1.69, 3.59, 22.4], [-1.69, 2.39, 24.09], [-3.38, 1.2, 24.09], [-3.39, -0.04, 25.77], [-1.68, 3.61, 25.76], [-1.7, 2.39, 27.4], [-3.4, 1.27, 27.35], [-3.53, 0.94, 29.33], [-1.75, 3.55, 29.09], [-1.69, 6.9, 7.57], [-3.38, 5.9, 7.04], [-3.38, -0.0, 8.87], [-1.69, 8.39, 8.88], [-1.69, 7.16, 10.58], [-3.38, 5.97, 10.57], [-3.38, 4.78, 12.26], [-1.69, 8.37, 12.26], [-1.69, 7.17, 13.95], [-3.38, 5.98, 13.95], [-3.38, 4.78, 15.64], [-1.69, 8.37, 15.64], [-1.69, 7.17, 17.33], [-3.38, 5.98, 17.33], [-3.38, 0.0, 19.02], [-1.69, 8.37, 19.02], [-1.69, 7.17, 20.71], [-3.38, 5.98, 20.71], [-3.38, 4.78, 22.4], [-1.69, 8.37, 22.4], [-1.69, 7.17, 24.09], [-3.38, 5.98, 24.09], [-3.37, 4.79, 25.78], [-1.69, 8.36, 25.8], [-1.68, 7.18, 27.49], [-3.39, 5.97, 27.49], [-3.51, 4.7, 29.08], [-1.54, 8.3, 29.3], [-8.45, -2.66, 7.57], [-0.0, 1.12, 7.04], [-0.0, 4.78, 8.87], [-8.45, -1.17, 8.88], [-8.45, -2.4, 10.58], [-10.14, -3.59, 10.57], [0.0, 0.0, 12.26], [-8.45, -1.2, 12.26], [-8.45, -2.39, 13.95], [0.0, 1.2, 13.95], [0.0, 0.0, 15.64], [-8.45, -1.2, 15.64], [-8.45, -2.39, 17.33], [0.0, 1.2, 17.33], [0.0, 4.78, 19.02], [-8.45, -1.2, 19.02], [-8.45, -2.39, 20.71], [0.0, 1.2, 20.71], [0.0, 0.0, 22.4], [-8.45, -1.2, 22.4], [-8.45, -2.39, 24.09], [0.0, 1.2, 24.09], [0.0, 9.55, 25.79], [-8.45, -1.19, 25.76], [-8.43, -2.4, 27.41], [0.0, 1.21, 27.47], [-9.74, -4.43, 29.31], [-8.51, -1.2, 29.08], [-8.45, 2.12, 7.57], [-0.0, 5.9, 7.04], [-0.0, 9.56, 8.87], [-8.45, 3.61, 8.88], [-8.45, 2.38, 10.58], [-10.14, 1.19, 10.57], [0.0, 4.78, 12.26], [-8.45, 3.59, 12.26], [-8.45, 2.39, 13.95], [0.0, 5.98, 13.95], [0.0, 4.78, 15.64], [-8.45, 3.59, 15.64], [-8.45, 2.39, 17.33], [0.0, 5.98, 17.33], [0.0, 9.56, 19.02], [-8.45, 3.59, 19.02], [-8.45, 2.39, 20.71], [0.0, 5.98, 20.71], [0.0, 4.78, 22.4], [-8.45, 3.59, 22.4], [-8.45, 2.39, 24.09], [0.0, 5.98, 24.09], [-10.14, 0.02, 25.8], [-8.44, 3.57, 25.76], [-8.42, 2.33, 27.4], [-10.14, 1.2, 27.53], [-0.14, 4.81, 29.27], [-8.43, 3.57, 28.98], [-9.11, 0.1, 41.01], [-9.21, 4.54, 40.81], [-6.99, 4.92, 40.69], [-1.23, 4.41, 40.66], [-8.06, 2.52, 40.49], [-0.21, 6.68, 40.34], [-9.72, -1.29, 39.35], [-8.62, -3.66, 39.02], [-8.75, 0.9, 38.79], [-9.72, 3.42, 38.74], [-7.48, 3.86, 38.59], [-0.98, 4.93, 38.22], [-6.71, 5.68, 37.37], [-0.19, 6.75, 37.06], [-8.1, 2.4, 36.92], [-9.08, 4.93, 36.87], [-9.17, -0.03, 36.59], [-8.14, -2.5, 36.25], [-7.39, 4.11, 35.51], [-9.74, 3.28, 35.2], [-6.46, 6.27, 34.9], [-0.68, 5.63, 34.9], [-8.57, 1.32, 34.75], [-8.82, -4.08, 34.37], [-7.81, 3.12, 33.48], [-8.03, -2.21, 33.23], [-9.15, -0.15, 33.11], [-0.02, 7.12, 33.03], [-6.89, 5.34, 32.7], [-9.23, 4.56, 32.29], [-8.56, 1.48, 31.58], [-0.62, 5.46, 31.24], [-7.49, 3.74, 31.0], [-8.54, -3.28, 30.73], [-9.71, -1.29, 31.2], [-9.91, 3.04, 30.65], [-2.35, 6.47, 41.01], [-2.45, 1.35, 40.81], [-0.23, 1.74, 40.69], [-4.61, 6.0, 40.66], [-1.3, 8.9, 40.49], [-3.59, -1.28, 40.34], [-2.96, 5.08, 39.35], [-1.86, 2.71, 39.02], [-1.99, 7.27, 38.79], [-2.96, 0.23, 38.74], [-0.72, 0.68, 38.59], [-4.36, 6.53, 38.22], [-10.09, -2.28, 37.37], [-3.57, -1.22, 37.06], [-1.33, 8.77, 36.92], [-2.32, 1.74, 36.87], [-2.41, 6.34, 36.59], [-1.38, 3.87, 36.25], [-0.64, 0.95, 35.51], [-2.99, 0.11, 35.19], [-9.84, -1.71, 34.89], [-4.08, 7.22, 34.89], [-1.84, 7.64, 34.73], [-2.05, 2.31, 34.24], [-1.03, -0.13, 33.54], [-1.26, 4.22, 33.24], [-2.46, 6.18, 33.03], [-3.43, -0.88, 33.03], [-0.02, 1.97, 32.73], [-2.5, 1.12, 32.34], [-1.74, 7.86, 31.75], [-4.18, 7.06, 31.26], [-0.81, 0.53, 30.87], [-1.76, 3.02, 31.33], [-2.88, 5.14, 31.01], [-3.21, -0.39, 30.54], [-5.73, -1.49, 41.01], [-5.83, 2.95, 40.81], [-3.61, 3.33, 40.69], [-7.99, -1.97, 40.66], [-4.68, 0.93, 40.49], [-6.97, 0.31, 40.34], [-6.34, -2.89, 39.35], [-5.24, 4.31, 39.02], [-5.37, -0.69, 38.79], [-6.34, 1.83, 38.74], [-4.1, 2.27, 38.59], [-7.74, -1.44, 38.22], [-3.33, 4.09, 37.37], [-6.95, 0.37, 37.06], [-4.72, 0.8, 36.92], [-5.7, 3.33, 36.87], [-5.79, -1.63, 36.59], [-4.76, 5.46, 36.25], [-3.98, 2.54, 35.5], [-6.35, 1.7, 35.19], [-3.06, 4.66, 34.89], [-7.45, -0.74, 34.89], [-5.21, -0.3, 34.72], [-5.44, 3.92, 34.39], [-4.43, 1.54, 33.49], [-4.69, 5.79, 33.2], [-5.84, -1.75, 33.04], [-6.84, 0.79, 33.03], [-3.64, 3.81, 32.68], [-5.8, 2.99, 32.33], [-5.13, 0.03, 31.78], [-7.44, -0.88, 31.19], [-4.08, 1.95, 30.91], [-5.2, 4.74, 30.73], [-6.34, -2.88, 31.0], [-6.55, 1.4, 30.68]], "largest_force_eV_per_A": 0.025}, "notes_on_the_results": {"warnings": ["Alone, the slab of BAs has states deep in its gap, as a face that isn't fully reconstructed does. Its bare levels, the dipole and the work may therefore be far from a real surface's, and so may the line-up where the crystals hardly bond.", "Co₂Si relaxed to a volume 6% under that of the measured structure from which it started."]}, "run_times": ["structure search with the learned potential PET-MAD and D3 (276 atoms): 1,038 s on 16 vCPUs (AMD EPYC).", "r²SCAN+rVV10 potentials and edges of a bulk crystal in our DFT code (2 atoms): 4 s on 16 vCPUs (AMD EPYC).", "HSE06 band edges of a bulk crystal in our DFT code (2 atoms): 8 s on 16 vCPUs (Intel Xeon).", "r²SCAN+rVV10 relaxation of a slab in our DFT code, 7 runs (108 to 276 atoms): 143 to 2,611 s each on 16 vCPUs (AMD EPYC, Intel Xeon).", "r²SCAN+rVV10 single point of a slab in our DFT code, 3 runs (276 atoms): 632 to 1,558 s each on 60 vCPUs (AMD EPYC, Intel Xeon).", "r²SCAN+rVV10 single point of a slab in our DFT code, 4 runs (108 to 168 atoms): 148 to 237 s each on 16 vCPUs (AMD EPYC)."]}